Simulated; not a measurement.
{"series": "Binding of C₃H₄N₂, to give Ru(II) with n × imidazole, at a net charge of +2", "what_changes": "the number of ligands, n", "about": "These values are gathered from the members' own records, and the series may have further members that aren't given here. A pair of members is compared in the methods that have both. The methods disagree on it if two put it in opposite orders, each by more than any stated margin, and it's otherwise too close to tell if one is within that margin. Signs are counted likewise. A percentage is null where the mean size is within the margin. Agreement between methods doesn't show that they're right.", "quantities": [{"quantity": "log₁₀ K of binding, with 12 outer waters", "methods_and_checks": ["Single points in def2-TZVPD and SMD water, with any CCSD(T) in a local approximation (DLPNO) and near its basis limit, on B3LYP-D4's structures and vibrations of the lowest forms that a learned potential proposed, at 25 °C. Any CCSD(T) has ωB97M-V's outer waters. All methods share their arrangements, which scatter by about 6 kJ/mol a solute, so small differences between members may be chance. Against 553 binding constants that were measured, or follow from measured constants, ωB97M-V's values with 12 outer waters were 2.5 powers of ten off on average (50% of their mean size), with a mean error of +1.8. The other methods' average misses were: PBE0-D3(BJ) 3.3, r²SCAN-D4 2.9, CCSD(T) 2.5 (on 131). Between like-charged cases that differ only in the ion or the ligand, the 2741 changes were off by 67% of their measured mean size, and 92% of the 1754 of a power of ten or more had the right sign. Within one oxidation state, the 2708 changes were off by 67% of their measured mean size, and 92% of the 1736 of a power of ten or more had the right sign. The check of ωB97M-V, whose marks were 2 powers of ten, 50% and 85%, was missed."], "members": [{"member": "n = 1", "note": "[Ru(H₂O)₆]²⁺ + C₃H₄N₂ ⇌ [Ru(C₃H₄N₂)(H₂O)₅]²⁺ + H₂O. Its record lists a doubt.", "ωB97M-V": 9.8, "PBE0-D3(BJ)": 10.9, "r²SCAN-D4": 11.1, "CCSD(T)": 10.7}, {"member": "n = 2", "note": "[Ru(C₃H₄N₂)(H₂O)₅]²⁺ + C₃H₄N₂ ⇌ [Ru(C₃H₄N₂)₂(H₂O)₄]²⁺ + H₂O.", "ωB97M-V": 7.9, "PBE0-D3(BJ)": 8.5, "r²SCAN-D4": 10.6}], "agreement": {"margin": 0.5, "all methods": {"on_each_member's_sign": {"agree": 2, "disagree": 0}, "on_each_pair's_order": {"agree": 0, "disagree": 0, "too_close_to_tell": 1}}, "PBE0-D3(BJ) against ωB97M-V": {"on_each_member's_sign": {"agree": 2, "disagree": 0}, "on_each_pair's_order": {"agree": 1, "disagree": 0}, "mean_difference": 0.85, "mean_absolute_difference_as_percent_of_the_mean_size": 9.6, "mean_absolute_difference_in_changes_between_members_as_percent_of_their_mean_size": 26.3}, "r²SCAN-D4 against ωB97M-V": {"on_each_member's_sign": {"agree": 2, "disagree": 0}, "on_each_pair's_order": {"agree": 0, "disagree": 0, "too_close_to_tell": 1}, "mean_difference": 2.0, "mean_absolute_difference_as_percent_of_the_mean_size": 22.6, "mean_absolute_difference_in_changes_between_members_as_percent_of_their_mean_size": 73.7}}}, {"quantity": "log₁₀ K of binding, with no outer waters", "methods_and_checks": ["Single points in def2-TZVPD and SMD water, with any CCSD(T) in a local approximation (DLPNO) and near its basis limit, on B3LYP-D4's structures and vibrations of the lowest forms that a learned potential proposed, at 25 °C. Each species' form was chosen by ωB97M-V, allowing for outer waters, and so needn't be its lowest without them, or in another method. Against 553 binding constants that were measured, or follow from measured constants, ωB97M-V's values with no outer waters were 9.3 powers of ten off on average (185% of their mean size), with a mean error of +9.3. The other methods' average misses were: PBE0-D3(BJ) 10.0, r²SCAN-D4 10.1, LC-ωPBE-D3(BJ) 10.4, CCSD(T) 9.1 (on 188). Between like-charged cases that differ only in the ion or the ligand, the 2741 changes were off by 121% of their measured mean size, and 93% of the 1754 of a power of ten or more had the right sign. Within one oxidation state, the 2708 changes were off by 120% of their measured mean size, and 93% of the 1736 of a power of ten or more had the right sign. The check of ωB97M-V, whose marks were 2 powers of ten, 50% and 85%, was missed."], "members": [{"member": "n = 1", "note": "[Ru(H₂O)₆]²⁺ + C₃H₄N₂ ⇌ [Ru(C₃H₄N₂)(H₂O)₅]²⁺ + H₂O. Its record lists a doubt.", "ωB97M-V": 9.2, "PBE0-D3(BJ)": 11.2, "r²SCAN-D4": 11.5, "LC-ωPBE-D3(BJ)": 10.8, "CCSD(T)": 10.2}, {"member": "n = 2", "note": "[Ru(C₃H₄N₂)(H₂O)₅]²⁺ + C₃H₄N₂ ⇌ [Ru(C₃H₄N₂)₂(H₂O)₄]²⁺ + H₂O.", "ωB97M-V": 9.0, "PBE0-D3(BJ)": 10.2, "r²SCAN-D4": 11.6, "LC-ωPBE-D3(BJ)": 9.8}], "agreement": {"margin": 0.5, "all methods": {"on_each_member's_sign": {"agree": 2, "disagree": 0}, "on_each_pair's_order": {"agree": 0, "disagree": 0, "too_close_to_tell": 1}}, "PBE0-D3(BJ) against ωB97M-V": {"on_each_member's_sign": {"agree": 2, "disagree": 0}, "on_each_pair's_order": {"agree": 0, "disagree": 0, "too_close_to_tell": 1}, "mean_difference": 1.6, "mean_absolute_difference_as_percent_of_the_mean_size": 17.6, "mean_absolute_difference_in_changes_between_members_as_percent_of_their_mean_size": null}, "r²SCAN-D4 against ωB97M-V": {"on_each_member's_sign": {"agree": 2, "disagree": 0}, "on_each_pair's_order": {"agree": 0, "disagree": 0, "too_close_to_tell": 1}, "mean_difference": 2.45, "mean_absolute_difference_as_percent_of_the_mean_size": 26.9, "mean_absolute_difference_in_changes_between_members_as_percent_of_their_mean_size": null}, "LC-ωPBE-D3(BJ) against ωB97M-V": {"on_each_member's_sign": {"agree": 2, "disagree": 0}, "on_each_pair's_order": {"agree": 0, "disagree": 0, "too_close_to_tell": 1}, "mean_difference": 1.2, "mean_absolute_difference_as_percent_of_the_mean_size": 13.2, "mean_absolute_difference_in_changes_between_members_as_percent_of_their_mean_size": null}}}, {"quantity": "the product's shortest bond from the centre to that ligand, in Å", "methods_and_checks": ["B3LYP-D4 in C-PCM water, with no outer waters. Each species' form was chosen by ωB97M-V, allowing for outer waters, and so needn't be its lowest without them, or in another method."], "members": [{"member": "n = 1", "note": "In [Ru(C₃H₄N₂)(H₂O)₅]²⁺.", "B3LYP-D4": 2.039}, {"member": "n = 2", "note": "In [Ru(C₃H₄N₂)₂(H₂O)₄]²⁺.", "B3LYP-D4": 2.034}]}]}